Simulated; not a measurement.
{"formula": "C12H18Cl2N2O2", "space_group": "P-1", "property": "relaxed structure and formation energy", "method": {"name": "r²SCAN+rVV10", "program": "dft", "known_error": "On molecular and organic crystals with hydrogen in our tests, none with a Hubbard U, it put 14 formation energies 0.1 eV per atom below their measured enthalpies, and made volumes 5% too small, on average. Its competing phases and elements may have used any of our builds. Put on one zero, their energies agreed within 0.13 meV per atom in nine of ten, but about one magnetic run in fifty ended in another state."}, "notes": ["The hull is built from a list of measured and predicted phases of these elements, in the same method. Most of those were relaxed by a learned potential and then loosely by DFT, which in a few left the potential's cell as it was.", "The formation energy leaves out zero-point energy, which matters with so much hydrogen.", "The cohesive energy is relative to free atoms, and not to free molecules.", "An organic compound can lie far above the hull and still keep, since its bonds change only over high barriers.", "The groups are judged by their atoms' distances, and leave out bonds to metals.", "A label such as C1 counts that element's sites, in the structure's order.", "The formation energy is relative to graphite, H₂ molecules, O₂ molecules, N₂ molecules and Cl₂ molecules.", "Our list of phases has no other structure of this formula, so none was compared.", "In a crystal of molecules, the gap in r²SCAN+rVV10 was typically 35 to 45% narrower than by G₀W₀ in our tests."], "values": {"formation_energy_eV_per_atom": -0.291, "energy_above_hull_meV_per_atom": 176, "cohesive_energy_eV_per_atom": 4.53, "band_gap_eV": 2.24, "gap_is_direct": false, "least_direct_gap_eV": 2.28, "density_g_per_cm3": 1.43, "volume_Å3_per_atom": 9.45, "magnetic_order": "none", "covalent_groups_of_non_metals_per_formula_unit": {"C12H14N2": 1, "H2O": 2}, "dimensions_of_bonding": 0, "is_polar": false, "nearest_neighbours_Å": {"H–O": 0.97, "C–H": 1.08, "C–N": 1.34, "C–C": 1.37, "H–Cl": 2.14}, "neighbours": {"C1, C3, C6 and C8": "1 H at 1.08 to 1.09 Å and 2 C at 1.37 to 1.40 Å (C–C–C 120°)", "C2 and C4": "3 C at 1.40 to 1.47 Å", "C5, C7, C9 and C10": "1 H at 1.08 to 1.09 Å, 1 N at 1.34 to 1.35 Å and 1 C at 1.37 to 1.38 Å (N–C–C 120 to 121°)", "C11 and C12": "3 H at 1.09 Å and 1 N at 1.46 to 1.47 Å", "H1, H2, H3, H4, H5, H6, H7, H8, H9, H10, H11, H13, H15 and H17": "1 C at 1.08 to 1.09 Å", "H12, H14 and H16": "1 O at 0.97 to 0.98 Å, facing 1 Cl at 2.14 to 2.23 Å (O–H···Cl 171 to 178°)", "H18": "1 O at 0.98 Å, facing 1 O at 1.83 Å (O–H···O 174°)", "O1 and O2": "2 H at 0.97 to 0.98 Å (105° apart)", "N1 and N2": "3 C at 1.34 to 1.47 Å", "Cl1": "1 H at 2.14 Å", "Cl2": "2 H at 2.18 and 2.23 Å (110° apart)"}, "lowest_mixture_of_other_formulas": [{"formula": "NH4Cl", "space_group": "P-43m", "share_of_atoms": 0.333, "formation_energy_eV_per_atom": -0.706, "structure_is_from": "the Materials Project"}, {"formula": "C", "share_of_atoms": 0.292}, {"formula": "CH4", "space_group": "I-43m", "share_of_atoms": 0.208, "formation_energy_eV_per_atom": -0.258, "structure_is_from": "the Materials Project"}, {"formula": "H2O", "space_group": "R-3", "share_of_atoms": 0.167, "formation_energy_eV_per_atom": -1.067, "structure_is_from": "the Materials Project"}], "energy_above_that_mixture_meV_per_atom": 176}, "structure": {"cell": {"a": 6.824, "b": 9.659, "c": 10.985, "alpha": 107.18, "beta": 98.19, "gamma": 93.63}, "sites": [["C", "2i", 0.0114, 0.2235, 0.2991], ["C", "2i", 0.0214, 0.0802, 0.3016], ["C", "2i", 0.0575, 0.1873, 0.8082], ["C", "2i", 0.0779, 0.0444, 0.808], ["C", "2i", 0.1074, 0.3378, 0.4023], ["C", "2i", 0.1334, 0.0599, 0.4109], ["C", "2i", 0.1388, 0.3024, 0.9153], ["C", "2i", 0.1927, 0.024, 0.9165], ["C", "2i", 0.2236, 0.1781, 0.5124], ["C", "2i", 0.2734, 0.1428, 0.0206], ["C", "2i", 0.2952, 0.4381, 0.6206], ["C", "2i", 0.3105, 0.4031, 0.1354], ["H", "2i", 0.0271, 0.7868, 0.2719], ["H", "2i", 0.0718, 0.7506, 0.7817], ["H", "2i", 0.1089, 0.451, 0.4046], ["H", "2i", 0.1263, 0.4158, 0.922], ["H", "2i", 0.1538, 0.9526, 0.4197], ["H", "2i", 0.2205, 0.9168, 0.9227], ["H", "2i", 0.1791, 0.4458, 0.1726], ["H", "2i", 0.1957, 0.4536, 0.6919], ["H", "2i", 0.3091, 0.1685, 0.6001], ["H", "2i", 0.3128, 0.5355, 0.5908], ["H", "2i", 0.3625, 0.1351, 0.1079], ["H", "2i", 0.3788, 0.7923, 0.2884], ["H", "2i", 0.3947, 0.4867, 0.1097], ["H", "2i", 0.3913, 0.7849, 0.1466], ["H", "2i", 0.4028, 0.365, 0.2051], ["H", "2i", 0.4072, 0.8179, 0.6259], ["H", "2i", 0.4389, 0.4128, 0.66], ["H", "2i", 0.5022, 0.9662, 0.7245], ["O", "2i", 0.4541, 0.8351, 0.2366], ["O", "2i", 0.4779, 0.8621, 0.7139], ["N", "2i", 0.2093, 0.3145, 0.5071], ["N", "2i", 0.2425, 0.2788, 0.0192], ["Cl", "2i", 0.2471, 0.6694, 0.9531], ["Cl", "2i", 0.2521, 0.7025, 0.4244]], "relaxed_in": "r²SCAN+rVV10", "before_relaxation": {"source": "a measured one from the Crystallography Open Database", "space_group": "P-1", "cell": {"a": 6.998, "b": 9.715, "c": 11.283, "alpha": 107.16, "beta": 100.17, "gamma": 93.12}, "sites": [["C", "2i", 0.0096, 0.2208, 0.2959], ["C", "2i", 0.0177, 0.0786, 0.2989], ["C", "2i", 0.0667, 0.1885, 0.8096], ["C", "2i", 0.0826, 0.0463, 0.8106], ["C", "2i", 0.1071, 0.3348, 0.3977], ["C", "2i", 0.1276, 0.0583, 0.4074], ["C", "2i", 0.1501, 0.303, 0.9151], ["C", "2i", 0.1923, 0.0259, 0.9191], ["C", "2i", 0.2199, 0.1759, 0.5071], ["C", "2i", 0.2745, 0.1441, 0.0216], ["C", "2i", 0.3031, 0.4356, 0.6121], ["C", "2i", 0.3257, 0.4043, 0.1331], ["H", "2i", 0.0018, 0.7936, 0.2639], ["H", "2i", 0.0632, 0.761, 0.7763], ["H", "2i", 0.1024, 0.4312, 0.3944], ["H", "2i", 0.1367, 0.3995, 0.9143], ["H", "2i", 0.1385, 0.963, 0.4123], ["H", "2i", 0.2101, 0.9307, 0.922], ["H", "2i", 0.2163, 0.4453, 0.1695], ["H", "2i", 0.2261, 0.4489, 0.6784], ["H", "2i", 0.2926, 0.1611, 0.5809], ["H", "2i", 0.311, 0.5236, 0.5868], ["H", "2i", 0.3494, 0.1299, 0.0951], ["H", "2i", 0.383, 0.7958, 0.284], ["H", "2i", 0.3988, 0.4783, 0.1103], ["H", "2i", 0.399, 0.787, 0.168], ["H", "2i", 0.4124, 0.3721, 0.1954], ["H", "2i", 0.424, 0.825, 0.642], ["H", "2i", 0.4351, 0.4164, 0.6445], ["H", "2i", 0.499, 0.946, 0.7185], ["O", "2i", 0.45, 0.8276, 0.2417], ["O", "2i", 0.4826, 0.8648, 0.7112], ["N", "2i", 0.2085, 0.3116, 0.5013], ["N", "2i", 0.2498, 0.2795, 0.0187], ["Cl", "2i", 0.238, 0.6729, 0.9565], ["Cl", "2i", 0.241, 0.7017, 0.4249]]}}, "measured": ["Measured at 150 K: a = 6.998 Å, b = 9.715 Å, c = 11.283 Å, α = 107.16°, β = 100.17° and γ = 93.12° (Crystal Growth & Design, 2023; COD 4519450). The relaxed volume is 5.1% smaller. In the measured cell, the relaxed fractional coordinates put every atom but H within 0.12 Å of its measured place, and every H within 0.29 Å. A measured place of H is often rough, above all where it was found with X-rays, which hardly see H and put it too near the atom that it is bonded to."], "notes_on_the_results": {"notes": ["DFT reaches this structure both by itself and after a learned potential has taken the relaxation's first steps. No distortion of lower symmetry was looked for, except any that an order of spins or orbitals brings, so the crystal may be unstable against one.", "Its volume ends 5% smaller than in the measured structure from which it began. The calculation leaves out thermal and zero-point expansion.", "The strongest bonds, judged by their lengths, form separate C₁₂H₁₄N₂ and H₂O groups and single Cl atoms, and the shortest contact between those is H–O at 1.83 Å. That joins two of one kind of part, and not parts of different kinds. Between atoms other than H it is O–O at 2.81 Å.", "No moments survive from a start with parallel spins.", "The band gap is indirect, from the zone-boundary point k = (0.5, −0.5, 0) to the zone-boundary point k = (0.5, 0, −0.5). The least direct gap lies at a point near k = (−0.42, 0.29, 0.3). Here k is in the reciprocal axes of the conventional cell."]}, "run_times": {"relaxation_and_ground_state": ["The learned potential PET-MAD, first guess at the structure, which DFT may not use (72 atoms): 49 s on 4 vCPUs (AMD EPYC).", "r²SCAN+rVV10 single point, 2 runs (72 atoms, spin-polarised): 21 s (12 k-points) and 28 s (18 k-points) on 16 vCPUs (Intel Xeon).", "r²SCAN+rVV10 relaxation, 5 runs (72 atoms): from 18 s (16 k-points, 2 steps) to 47 s (12 k-points, 13 steps) on 16 vCPUs (Intel Xeon), summing to 2.6 min.", "r²SCAN+rVV10 single point with band energies, 3 runs (72 atoms, 16 k-points): from 21 s (bands at 15 k-points) to 39 s (bands at 67 k-points) on 16 vCPUs (Intel Xeon), summing to 90 s.", "Together these used 82 vCPU-minutes."]}}